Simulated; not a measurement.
{"formula": "YTaO4", "space_group": "I4_1/a", "property": "point defect", "of": {"defect": "W on Ta's site"}, "method": {"name": "HSE06 supercell at one k-point, with the atoms held where r²SCAN left them after a search in PBEsol, and corrected for its size", "program": "VASP 6.6.1, with our DFT code for the band gap and the permittivities, and pydefect 0.10.1 for the correction"}, "notes": ["Charges from +1 to −1 were calculated, in a supercell of 60 atoms whose images lie 9.9 Å apart. There, at one mean-value k-point, away from Γ, VASP relaxed twelve defect structures with PBEsol, and then, with r²SCAN, the best at each charge that the defect held. A relaxation stops, often at its first step in the second functional, once it is predicted to gain under 4 meV more in the first or 8 meV in the second, and that gain is counted. One that runs out of steps may have up to 50 meV left. The size correction (after Kumagai and Oba) uses a static permittivity of 15 to 21 by axis.", "Where W has a partly filled d or f shell, its levels are less sure, since its structures and spins come from semilocal functionals, and a hybrid too can misplace such a shell.", "Each charge's spin was chosen at a k-point that splits degenerate levels, and in PBEsol unless another came close there, so a higher one may be the true one. Only the nearest neighbours are listed, so longer bonds may be left out.", "In such a compound of Ta, HSE06's gap may be too wide as well as too narrow, and the levels' depths err with it.", "Spin–orbit coupling is left out, though it is strong in the 5d shell of W, so any level or spin that involves that shell is less sure.", "The remaining notes are on the crystal's structure and ground state.", "In a wide-gap oxide of Ti, V, Nb, Ta, Mo or W, the gap in r²SCAN is typically 0 to 15% below the measured edge of absorption, by our tests."], "caution": "The crystal's structure or ground state is in some doubt; see the notes after the results.", "structure": {"origin_choice": 2, "cell": {"a": 5.198, "c": 10.96}, "sites": [["Y", "4a", 0, 0.25, 0.125], ["Ta", "4b", 0, 0.25, 0.625], ["O", "16f", 0.1793, 0.0015, 0.7156]], "relaxed_in": "r²SCAN", "starting_structure": "a guess, made by putting other elements into another crystal's structure, and relaxing or resizing it with learned potentials"}, "values": {"host_band_gap_eV": 6.06, "stable_charges": [1, 0, -1], "transition_levels": [{"charges": "+1/0", "above_valence_band_eV": 4.0, "below_conduction_band_eV": 2.06}, {"charges": "0/-1", "above_valence_band_eV": 4.68, "below_conduction_band_eV": 1.38}]}, "ground_state": {"method": "r²SCAN", "program": "our DFT code", "energy_above_hull_meV_per_atom": 15, "magnetic_order": "none"}, "notes_on_the_results": {"notes": ["VASP then ran HSE06 on three of the defect's structures and on the perfect cell, with the atoms held. Those are the states that were stable in r²SCAN or might become so, with any other spin that lay lowest in PBEsol but that neither of the two could hold, and the hybrid hasn't tested any other charge. The valence-band top is the perfect cell's highest level, moved by r²SCAN's step from its k-point to the true top, and the gap of 6.1 eV is HSE06's by our DFT code. These values leave out spin–orbit coupling, which narrows the ground state's gap by 0.02 eV.", "As the Fermi level rises through the gap, the defect's charge goes from +1 to 0, then −1. (+1/0) lies 4.00 eV above the valence-band top and 2.06 eV below the conduction-band bottom. (0/−1) lies 4.68 eV above the valence-band top and 1.38 eV below the conduction-band bottom.", "Counting from the valence-band top, the study from r²SCAN's energies, in the same gap, has (+1/0) at 4.12 eV; (0/−1) at 4.75 eV.", "At a charge of +1, it has 4 O at 1.80 Å, where Ta had 4 O at 1.88 Å. At a charge of 0, with one unpaired electron and 84% of the atoms' spin on one W, it has 4 O at 1.86 Å, where Ta had 4 O at 1.88 Å. At a charge of −1, with two unpaired electrons and 87% of the atoms' spin on one W, it has 4 O at 1.96 Å, where Ta had 4 O at 1.88 Å.", "The remaining notes are on the crystal's structure and ground state.", "The crystal lies 15 meV per atom above another structure of this formula, a measured one (COD 1535553) in space group P2/c."], "on_the_method": {"known_error": "Twenty donors' levels were 0.13 eV from measured ones on average, but the eight deeper than 0.1 eV were 0.3 off and the worst 1.2."}}, "run_times": {"this_property": ["Our DFT code, r²SCAN single point (12 atoms, 75 k-points): 7 s on 4 vCPUs (Intel Xeon).", "Our DFT code, HSE06 single point with band energies (12 atoms, 32 k-points, bands at 4 k-points): 28 s on 16 vCPUs (Intel Xeon).", "Our DFT code, r²SCAN single point with band energies (12 atoms, 128 k-points, bands at 4 k-points): 9 s on 4 vCPUs (Intel Xeon).", "Our DFT code, r²SCAN DFPT Γ-point phonons, permittivity and Born charges with their ground state (12 atoms, 75 k-points, further k-points of its own for the field's response): 15 s on 16 vCPUs (AMD EPYC).", "pydefect, finite-size charge corrections, 13 runs: 2 to 6 s each on 4 vCPUs, summing to 40 s.", "Its runs, timed or not, include those on the perfect crystal, and the semilocal search for the defect's structures."]}}